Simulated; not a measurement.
{"formula": "GeSi3", "space_group": "P-4m2", "property": "a dopant's or impurity's charge states, levels and formation energy", "of": {"defect": "Cu on Si's site", "site": ["Si", "2g", 0, 0.5, 0.2549]}, "series": ["Guests on Si's site in GeSi3 (P-4m2)", "Cu on Si's site in different crystals"], "results": {"r²SCAN": {"method": {"name": "r²SCAN supercell at one k-point, searched from several starting structures in PBEsol, corrected for its size, and set against HSE06's band edges, with the energies of the states that are stable or nearly so from a larger supercell of 96 atoms at four k-points", "program": "VASP 6.6.1 for the supercells and the alignment of the band edges, and our DFT code for the host's permittivities, gap in HSE06 and competing phases, with our own scripts for the search, the relaxations and the size correction", "known_error": "As it's run here, against 45 measured levels of 3d metals on a site (19 in Si or Ge), this method was 0.21 eV off on average, or 17% of the gap (101% at worst), and mostly too high, where guessing mid-gap is 24% off. Any that it didn't find in the gap (8) count as at its edge. That missed our pass mark, since it often mistook the change from one guest to another. As it's run here, 30 levels of 3d metals were 0.19 eV from measured ones on average, or 22% of their mean depth, and mostly too high. Any that it didn't find in the gap (1) count as at its edge. For impurities of all sorts it missed our pass mark in Ge, since it lacked over a fifth of the levels and it often mistook the change from one guest to another: 29 levels were 24% of the gap off on average, and mostly too high. The tests of the method as it's run here weren't blind: the calculation, and our rules for which values count, were refined after results on those cases had been seen, though nothing was fitted to them. With earlier builds and no larger supercell, a blind test passed our mark on 28 levels of Ti to Cu, nearly all in tetrahedral semiconductors, whose depths were 0.18 eV from measured ones on average (21% of the mean depth), though both in gaps of over 3.5 eV were 0.8 eV too high. Formation energies were checked only for 8 interstitial 3d metals in Si, and were 0.43 eV (16%) from measured ones on average, and mostly too low.", "formation_energies": "They are VASP's, all shifted by under 0.01 eV, which is our DFT code's difference from it on single points at a charge of −1, each with its own elements. That is because VASP's PAW files here are lighter."}, "values": {"host_band_gap_in_HSE06_eV": 0.92, "stable_charges": [0, -1, -2], "transition_levels": [{"charges": "0/-1", "above_valence_band_eV": 0.31, "below_conduction_band_eV": 0.61}, {"charges": "-1/-2", "above_valence_band_eV": 0.88, "below_conduction_band_eV": 0.04}], "formation_energy_with_fermi_level_at_valence_band_top_eV": {"0": 2.54, "-1": 2.86, "-2": 3.74, "-3": 5.38}, "formation_energy_with_fermi_level_in_mid_gap_eV": 2.4, "growth_for_these_energies": {"favours_the_defect": "most", "chemical_potentials_from_elements_at_0_K_eV": {"Cu": -0.1, "Si": 0.0}, "in_equilibrium_with": ["the phases into which the crystal would decompose, in its place", "elemental Si", "solid Cu₄Si from our own calculations"]}, "unpaired_electrons": {"0": 1, "-1": 0, "-2": 1}}, "bader_charges": {"method": "Bader's partition of r²SCAN's density in our DFT code, on VASP's structures and spins, in units of e. They are usually much smaller than formal charges.", "doubt": "For this defect, or for many in silicon, our DFT code warned of the partition, or left some electrons in basins without a nucleus. So all these charges may be far off.", "by_the_cell's_charge": {"0": {"guest": -0.22, "atom_that_it_replaces": 0.18, "nearest_neighbours": [{"element": "Ge", "count": 2, "mean_charge": -0.17, "in_the_perfect_crystal": -0.38}, {"element": "Si", "count": 2, "mean_charge": 0.23, "in_the_perfect_crystal": 0.05}]}, "−1": {"guest": -0.23, "atom_that_it_replaces": 0.18, "nearest_neighbours": [{"element": "Ge", "count": 2, "mean_charge": -0.17, "in_the_perfect_crystal": -0.38}, {"element": "Si", "count": 2, "mean_charge": 0.36, "in_the_perfect_crystal": 0.05}]}, "−2": {"guest": -0.25, "atom_that_it_replaces": 0.18, "nearest_neighbours": [{"element": "Ge", "count": 2, "mean_charge": -0.18, "in_the_perfect_crystal": -0.38}, {"element": "Si", "count": 2, "mean_charge": 0.44, "in_the_perfect_crystal": 0.05}]}}}, "second_code": {"method": "Our DFT code repeated the stable states in r²SCAN as single points on VASP's structures and spins, with its own PAW files and its own energies of the elements. It then searched each for a lower electronic state, with the spin free and the atoms held. The structures, the band edges, any change in a larger supercell and any hydrogen-like estimate are taken from the first calculation, so those aren't checked.", "levels_above_valence_band": {"(0/−1)": {"VASP_eV": 0.31, "difference_as_percent_of_the_gap": -0.8}, "(−1/−2)": {"VASP_eV": 0.88, "dft_eV": 0.87, "difference_as_percent_of_the_gap": -1.2}}, "formation_energy_from_the_elements_in_mid_gap": {"VASP_eV": 2.29, "dft_eV": 2.29, "difference_as_percent": 0.0}, "search_by_charge": {"0": "It found no state more than 0.05 eV lower.", "−1": "It found no state more than 0.05 eV lower.", "−2": "It found no state more than 0.05 eV lower."}}, "g0w0": {"method": "Our DFT code ran G₀W₀ from r²SCAN, without spin–orbit coupling, on the host's own cell, with a k-mesh of 4×4×3, and on the defect's closed shells, with the supercell's 48 sites and one k-point. A closed shell's quasiparticle gives the level with the atoms held, and our own code corrects that for the cell's size, taking its charge as a point. VASP's energy of the relaxation that follows is added where an electron leaves, and subtracted where one arrives. A level that takes several electrons at once is the mean of its steps. These levels weren't converged in the cell's size or checked against measurements, and a d or f level can depend strongly on the functional from which G₀W₀ starts.", "host's_gap_eV": 1.05, "levels": {"(−1/−2)": {"r²SCAN's_level_as_percent_of_HSE06's_gap": 96, "G₀W₀'s_level_above_its_valence_band_eV": 0.92, "as_percent_of_its_gap": 88, "steps": [{"from_charge": -1, "to_charge": -2, "G₀W₀'s_level_with_the_atoms_held_eV": 1.19, "r²SCAN's_relaxation_energy_eV": 0.07, "change_in_a_larger_supercell_eV": -0.19}]}}}}, "HSE06": {"method": {"name": "HSE06 supercell at one k-point, with the atoms relaxed from where r²SCAN left them after a search in PBEsol, and corrected for its size, with r²SCAN's changes of energy in a larger supercell of 96 atoms at four k-points", "program": "Our DFT code, after the semilocal runs in VASP 6.6.1, with our own scripts for the search, the relaxations and the size correction", "known_error": "As it's run here, against 45 measured levels of 3d metals on a site (19 in Si or Ge), this method was 0.18 eV off on average, or 16% of the gap (101% at worst), where guessing mid-gap is 24% off. Any that it didn't find in the gap (7) count as at its edge. That missed our pass mark, since it often mistook the change from one guest to another. As it's run here, 30 levels of 3d metals were 0.18 eV from measured ones on average, or 21% of their mean depth. Any that it didn't find in the gap (5) count as at its edge. For impurities of all sorts it missed our pass mark in Ge, since it lacked over a fifth of the levels and it often mistook the change from one guest to another: 30 levels were 24% of the gap off on average, and mostly too high. The tests of the method as it's run here weren't blind: the calculation, and our rules for which values count, were refined after results on those cases had been seen, though nothing was fitted to them."}, "values": {"host_band_gap_eV": 0.91, "stable_charges": [0, -1, -2], "further_charges_may_be_stable": true, "transition_levels": [{"charges": "0/-1", "above_valence_band_eV": 0.46, "below_conduction_band_eV": 0.45}, {"charges": "-1/-2", "above_valence_band_eV": 0.82, "below_conduction_band_eV": 0.09}]}}, "DD-RSH-CAM": {"method": {"name": "DD-RSH-CAM supercell at one k-point, with the atoms relaxed from where r²SCAN left them after a search in PBEsol, and corrected for its size, with r²SCAN's changes of energy in a larger supercell of 96 atoms at four k-points", "program": "Our DFT code, after the semilocal runs in VASP 6.6.1, with our own scripts for the search, the relaxations and the size correction", "known_error": "As it's run here, against 42 measured levels of 3d metals on a site (19 in Si or Ge), this method was 0.23 eV off on average, or 19% of the gap (89% at worst), where guessing mid-gap is 24% off. Any that it didn't find in the gap (7) count as at its edge. That missed our pass mark, since it often mistook the change from one guest to another. It gave no value for 3 more. As it's run here, 27 levels of 3d metals were 0.44 eV from measured ones on average, or 51% of their mean depth. We count that as a miss. Any that it didn't find in the gap (7) count as at its edge. It gave no value for 3 more, which may be the harder ones. For impurities of all sorts it missed our pass mark in Ge, since it lacked over a fifth of the levels and it often mistook the change from one guest to another: 30 levels were 23% of the gap off on average, and mostly too high. The tests of the method as it's run here weren't blind: the calculation, and our rules for which values count, were refined after results on those cases had been seen, though nothing was fitted to them."}, "values": {"host_band_gap_eV": 0.86, "stable_charges": [0, -1, -2], "further_charges_may_be_stable": true, "transition_levels": [{"charges": "0/-1", "above_valence_band_eV": 0.48, "below_conduction_band_eV": 0.39, "doubt": "Its hole may be widely spread, which in so small a cell makes it too deep"}, {"charges": "-1/-2", "above_valence_band_eV": 0.84, "below_conduction_band_eV": 0.02}]}}}, "formation_energy_from_the_elements_in_mid_gap": {"about": "The guest comes from its element at 0 K, and any atom that it replaces returns to its own, so no compound limits their chemical potentials. The Fermi level is in the middle of HSE06's gap, and each method has its own lowest charge there. The elements have r²SCAN's structures and magnetic orders in each method, but for weak moments and moves worth under 0.05 eV, and any change that r²SCAN found in a larger supercell is added in each. Unless it's noted otherwise, the r²SCAN and rev-vdW-DF2 values are VASP's, shifted by our DFT code's difference from it on single points in r²SCAN. The HSE06 value comes from the same code and supercells as its levels, with no dispersion forces. The rev-vdW-DF2 value comes from single points in VASP on r²SCAN's structures and spins, at each charge within 0.5 eV of the lowest in r²SCAN. HSE06's and rev-vdW-DF2's formation energies haven't been checked against measurements. The charge in mid-gap is −1 in r²SCAN, 0 in HSE06, −1 in rev-vdW-DF2.", "r²SCAN": {"program": "VASP, shifted towards our DFT code", "charge": -1, "energy_eV": 2.29}, "HSE06": {"program": "our DFT code", "charge": 0, "energy_eV": 2.5, "by_charge_with_fermi_level_at_valence_band_top_eV": {"0": 2.5, "−1": 2.96, "−2": 3.79}}, "rev-vdW-DF2": {"program": "VASP, shifted towards our DFT code", "charge": -1, "energy_eV": 1.91}, "agreement": {"on_the_sign": "they agree", "spread_eV": 0.59, "spread_as_percent_of_the_mean_size": 26}}, "explaining_quantities": {"about": "These are for the first supercell, and the charges that came out stable, except those whose energy is only an estimate. Each functional relaxes from the last one's structure, and stops once it's predicted to gain under 8 meV more (16 in r²SCAN, after its first step), so distances may be a few hundredths of an Å off its own minimum, or still the last one's. One k-point can split bonds that should be equal, by as much as 6% for a soft centre in a narrow gap, and so a splitting of that size doesn't show a real distortion. A guest's move off its site may be false too. Orbitals are Kohn–Sham ones at the supercell's one k-point, which misses the band edges, and count from that functional's own valence-band top with no correction for the cell's charge, so they aren't transition levels. The nearest atoms needn't all be bonded.", "host_band_edges_on_r²SCAN's_structure_with_the_mean_potentials_aligned": {"r²SCAN": {"valence_band_top_eV": 0.0, "conduction_band_bottom_eV": 0.57}, "HSE06": {"valence_band_top_eV": -0.23, "conduction_band_bottom_eV": 0.69}}, "host_static_permittivity_in_r²SCAN_principal_values": [12.4, 12.4, 12.4], "r²SCAN": {"moments_and_shares": "within VASP's atomic spheres", "nearest_atoms_of_the_replaced_atom_Å": {"Si": [2.36, 2.36], "Ge": [2.39, 2.39]}, "by_charge": {"0": {"no_atom_moved_in_this_functional": true, "nearest_atoms_Å": {"Si": [2.25, 2.25], "Ge": [2.39, 2.39]}, "guest_off_its_site_Å": 0.16, "largest_move_of_a_host_atom_Å": 0.12, "the_cell's_moment_μB": 1, "moment_on_the_guest_μB": 0.14, "highest_filled_orbital": {"eV": -0.06, "percent_on_the_guest": 22}, "lowest_empty_orbital": {"eV": 0.21, "percent_on_the_guest": 26}}, "-1": {"no_atom_moved_in_this_functional": true, "nearest_atoms_Å": {"Si": [2.24, 2.24], "Ge": [2.36, 2.36]}, "guest_off_its_site_Å": 0.12, "largest_move_of_a_host_atom_Å": 0.18, "the_cell's_moment_μB": 0, "highest_filled_orbital": {"eV": 0.03, "percent_on_the_guest": 26}, "lowest_empty_orbital": {"eV": 0.56, "percent_on_the_guest": 19}}, "-2": {"no_atom_moved_in_this_functional": true, "nearest_atoms_Å": {"Si": [2.24, 2.24], "Ge": [2.33, 2.34]}, "guest_off_its_site_Å": 0.1, "largest_move_of_a_host_atom_Å": 0.15, "the_cell's_moment_μB": 1, "moment_on_the_guest_μB": 0.12, "highest_filled_orbital": {"eV": 0.43, "percent_on_the_guest": 19}, "lowest_empty_orbital": {"eV": 0.73, "percent_on_the_guest": 22}}}}, "HSE06": {"moments_and_shares": "Hirshfeld's and Voronoi's, in our DFT code", "nearest_atoms_of_the_replaced_atom_Å": {"Si": [2.36, 2.36], "Ge": [2.39, 2.39]}, "by_charge": {"+1": {"is_settled": false, "nearest_atoms_Å": {"Si": [2.28, 2.28], "Ge": [2.46, 2.47]}, "guest_off_its_site_Å": 0.19, "largest_move_of_a_host_atom_Å": 0.2, "the_cell's_moment_μB": 0, "highest_filled_orbital": {"eV": -0.4, "percent_on_the_guest": 13}, "lowest_empty_orbital": {"eV": 0.49, "percent_on_the_guest": 16}}, "0": {"nearest_atoms_Å": {"Si": [2.27, 2.28], "Ge": [2.42, 2.43]}, "guest_off_its_site_Å": 0.17, "largest_move_of_a_host_atom_Å": 0.11, "the_cell's_moment_μB": 1, "moment_on_the_guest_μB": 0.19, "highest_filled_orbital": {"eV": -0.06, "percent_on_the_guest": 14}, "lowest_empty_orbital": {"eV": 0.57, "percent_on_the_guest": 17}}, "-1": {"nearest_atoms_Å": {"Si": [2.27, 2.27], "Ge": [2.39, 2.39]}, "guest_off_its_site_Å": 0.13, "largest_move_of_a_host_atom_Å": 0.19, "the_cell's_moment_μB": 0, "highest_filled_orbital": {"eV": 0.03, "percent_on_the_guest": 15}, "lowest_empty_orbital": {"eV": 0.92, "percent_on_the_guest": 14}}, "-2": {"nearest_atoms_Å": {"Si": [2.26, 2.26], "Ge": [2.35, 2.36]}, "guest_off_its_site_Å": 0.1, "largest_move_of_a_host_atom_Å": 0.14, "the_cell's_moment_μB": 1, "moment_on_the_guest_μB": 0.16, "highest_filled_orbital": {"eV": 0.43, "percent_on_the_guest": 12}, "lowest_empty_orbital": {"eV": 1.13, "percent_on_the_guest": 16}}}}, "DD-RSH-CAM": {"moments_and_shares": "Hirshfeld's and Voronoi's, in our DFT code", "nearest_atoms_of_the_replaced_atom_Å": {"Si": [2.36, 2.36], "Ge": [2.39, 2.39]}, "by_charge": {"+1": {"is_settled": false, "nearest_atoms_Å": {"Si": [2.3, 2.3], "Ge": [2.5, 2.51]}, "guest_off_its_site_Å": 0.22, "largest_move_of_a_host_atom_Å": 0.19, "the_cell's_moment_μB": 0, "highest_filled_orbital": {"eV": -0.33, "percent_on_the_guest": 12}, "lowest_empty_orbital": {"eV": 0.53, "percent_on_the_guest": 14}}, "0": {"nearest_atoms_Å": {"Si": [2.29, 2.3], "Ge": [2.46, 2.47]}, "guest_off_its_site_Å": 0.19, "largest_move_of_a_host_atom_Å": 0.12, "the_cell's_moment_μB": 1, "moment_on_the_guest_μB": 0.17, "highest_filled_orbital": {"eV": -0.04, "percent_on_the_guest": 12}, "lowest_empty_orbital": {"eV": 0.58, "percent_on_the_guest": 15}}, "-1": {"nearest_atoms_Å": {"Si": [2.27, 2.27], "Ge": [2.4, 2.4]}, "guest_off_its_site_Å": 0.12, "largest_move_of_a_host_atom_Å": 0.19, "the_cell's_moment_μB": 0, "highest_filled_orbital": {"eV": 0.03, "percent_on_the_guest": 13}, "lowest_empty_orbital": {"eV": 0.94, "percent_on_the_guest": 12}}, "-2": {"nearest_atoms_Å": {"Si": [2.27, 2.27], "Ge": [2.36, 2.37]}, "guest_off_its_site_Å": 0.11, "largest_move_of_a_host_atom_Å": 0.13, "the_cell's_moment_μB": 1, "moment_on_the_guest_μB": 0.14, "highest_filled_orbital": {"eV": 0.44, "percent_on_the_guest": 10}, "lowest_empty_orbital": {"eV": 1.14, "percent_on_the_guest": 13}}}}}, "structure": {"host": {"relaxed_in": "r²SCAN", "relaxed_by": "our DFT code", "cell": {"a": 3.886, "c": 5.493}, "sites": [["Ge", "1a", 0, 0, 0], ["Si", "1c", 0.5, 0.5, 0.5], ["Si", "2g", 0, 0.5, 0.2549]], "starting_structure": "an ordered model of a disordered alloy, made by putting other elements into a structure from the Materials Project or the Crystallography Open Database and relaxing it with the learned potential PET-OMat"}, "defect_in_r²SCAN": {"supercell_vectors_Å": [[-3.886, -7.771, -5.493], [3.886, -7.771, 5.493], [-7.771, 3.886, 5.493]], "the_16_nearest_atoms_from_the_guest_by_charge_Å": {"0": [["Si", 1.97, -0.01, 1.1], ["Si", -1.98, -0.02, 1.07], ["Ge", -0.01, 1.83, -1.53], ["Ge", 0.0, -1.84, -1.54], ["Si", -1.96, 1.89, 2.49], ["Si", -1.96, -1.92, 2.49], ["Si", 1.95, 1.9, 2.51], ["Si", 1.96, -1.92, 2.52], ["Si", -0.02, 3.82, -0.12], ["Si", 0.02, -3.83, -0.13], ["Si", 3.95, -0.01, -0.12], ["Si", -3.97, 0.0, -0.14], ["Si", 1.93, 1.92, -2.94], ["Si", 1.93, -1.93, -2.94], ["Si", -1.93, 1.93, -2.95], ["Si", -1.95, -1.94, -2.94]], "-1": [["Si", 1.91, 0.02, 1.18], ["Si", -1.91, 0.01, 1.17], ["Ge", -0.01, 1.77, -1.56], ["Ge", 0.0, -1.76, -1.58], ["Si", 0.02, -3.74, -0.11], ["Si", -1.97, -1.89, 2.57], ["Si", 1.98, -1.89, 2.57], ["Si", -0.02, 3.76, -0.11], ["Si", 1.96, 1.92, 2.58], ["Si", -1.99, 1.91, 2.57], ["Si", 3.88, 0.02, -0.05], ["Si", -3.9, 0.0, -0.08], ["Si", 1.93, 1.94, -2.94], ["Si", 1.95, -1.94, -2.94], ["Si", -1.95, -1.95, -2.94], ["Si", -1.95, 1.96, -2.95]], "-2": [["Si", 1.89, 0.02, 1.2], ["Si", -1.9, -0.01, 1.19], ["Ge", 0.0, 1.79, -1.49], ["Ge", -0.01, -1.8, -1.49], ["Si", 1.98, -1.89, 2.57], ["Si", -1.97, -1.91, 2.57], ["Si", -1.98, 1.9, 2.57], ["Si", 1.97, 1.91, 2.58], ["Si", 0.03, -3.8, -0.12], ["Si", -0.01, 3.8, -0.13], ["Si", 3.87, 0.01, -0.03], ["Si", -3.88, -0.02, -0.07], ["Si", 1.92, -1.95, -2.91], ["Si", 1.92, 1.95, -2.91], ["Si", -1.92, 1.96, -2.92], ["Si", -1.92, -1.98, -2.92]]}}}, "notes": {"on all the methods": ["Charges from +1 to −3 were calculated, in a supercell of 48 atoms whose images lie 10.3 Å apart. There, at one mean-value k-point, away from Γ, VASP relaxed 69 defect structures with PBEsol, and then, with r²SCAN, the best at each charge that the defect held. A relaxation stops, often at its first step in the second functional, once it is predicted to gain under 4 meV more in the first or 8 meV in the second (16 after its first step), and that gain is counted. One that runs out of steps may have up to 50 meV left. The size correction (after Kumagai and Oba) uses a static permittivity of 12.4. Of the structures in PBEsol, 32 began from random distortions on the reported site, at charges of +1, 0, −1 and −2. Where PBEsol left other forms near the best there, the lowest few were relaxed in r²SCAN too. That stage found no clearly lower state that is counted. Each of two sites of Si had its own search through the charges. The numbers here are for the site Si2, on which the defect costs least in r²SCAN, to within 0.05 eV, at a charge of 0.", "The levels on the other site are only for information, and are from r²SCAN's energies in the first supercell, counted from HSE06's valence-band top. On Si1 it costs 0.19 eV more in mid-gap, and has (0/−1) at 0.30 eV, though not all of that is settled.", "Only the nearest neighbours are listed, so longer bonds may be left out.", "An element's sites are numbered in the order in which the structure lists them.", "Every value leaves out spin–orbit coupling, which in r²SCAN narrows the host's gap by 0.04 eV (7%).", "The host was relaxed with its symmetry kept. On a coarser k-mesh that both codes took, VASP's gap with the supercell's PAW files differs from our DFT code's in HSE06 by +0.010 eV (+1.1%), and in DD-RSH-CAM by +0.031 eV (+3.5%).", "DD-RSH-CAM's share of exact exchange comes from the electronic permittivity in r²SCAN, and wasn't made self-consistent. Fitted to the screening in the random-phase approximation on r²SCAN's bands, its inverse range is 1.23 Å⁻¹.", "The search can still miss a lower structure. In 91 settled defects of a random sample, twelve further random starting structures at each charge that they held lowered the least energy at some Fermi level by over 0.1 eV in 11, in r²SCAN's first supercell. The median of those falls was 0.4 eV (17% of the gap), and the largest 1.9 eV. Counting unstable charges too, 27 of 424 states fell by over 0.1 eV. This record's values include no such further random structures.", "To scale any error here, 0.1 eV is 11% of this crystal's gap in HSE06. The tests and other runs of ours that the methods' notes cite mostly used earlier builds of the programs."], "on r²SCAN": ["Aligned by the mean electrostatic potential, HSE06's valence-band top lies 0.23 eV below r²SCAN's, and its conduction-band bottom 0.12 eV above r²SCAN's, whose gap is 0.57 eV with the supercell's settings. Unless it is said below, a deep level stays put while those edges move, so its depth changes by that edge's shift.", "With r²SCAN, VASP also relaxed the states that are stable or nearly so in a larger supercell, of 96 atoms whose images lie 13.5 Å apart, and corrected them likewise. That changed their energies by +0.25 eV at +1, +0.25 eV at 0, +0.33 eV at −1 and +0.14 eV at −2. In that cell they and the perfect crystal were last relaxed with four k-points in place of one, which by itself changed their energies by up to 0.10 eV, except that a state with a trapped or a widely spread carrier kept one, and takes that change from a state without it. The results include those changes, while the structures and the relaxation that follows a capture are the first cell's. Any other charge takes the change of the nearest one that was repeated. Counting from the valence-band top, the first cell alone gave (0/−1) at 0.24 eV. A still larger cell might move (−1/−2) and the formation energy by up to as much again, either way.", "Where one more hole or electron leaves the structure and the other spins much as they were, the number of such carriers that are taken to move with their band edge grows by at most one, and beyond the stable charges it doesn't fall. ", "At a charge of 0 the hole has a wide orbital made of the band's own states, so that hole's energy is counted from the valence-band top, and moves with it from r²SCAN to HSE06.", "At a charge of −2, with one unpaired electron and 57% of the atoms' spin on one Cu and two Ge, it has 2 Si at 2.24 Å and 2 Ge at 2.33 Å, where Si had 2 Si at 2.36 Å and 2 Ge at 2.39 Å. At a charge of −1, it has 2 Si at 2.24 Å and 2 Ge at 2.36 Å, where Si had 2 Si at 2.36 Å and 2 Ge at 2.39 Å. At a charge of 0, with one unpaired electron and 38% of the atoms' spin on one Cu and one Ge, it has 2 Si at 2.25 Å and 2 Ge at 2.39 Å, where Si had 2 Si at 2.36 Å and 2 Ge at 2.39 Å.", "These energies put the crystal 8 meV per atom above its competing phases of other formulas, which is within the functional's error, so it is taken as level with them, which narrows the chemical potentials' range or fixes them.", "The following capture's numbers are only for information, and aren't settled, since a carrier has a wide orbital, which so small a cell confines. At a charge of 0 the defect can capture an electron from the conduction-band bottom, which frees 0.61 eV. The atoms then move, by 2.0 amu^½ Å in mass-weighted distance, and give 0.11 eV to phonons, so the emission peaks at 0.51 eV. By the forces that set off that motion, the phonons' mean energy is 27 meV, and so the Huang–Rhys factor is 4.0. That makes the band 0.13 eV wide at half its height in the cold, and 0.18 eV at 300 K. The two states' parabolas cross 0.60 eV up, which is the classical barrier to capture without light. Any error in HSE06's gap passes into these energies.", "Where Cu has a partly filled d or f shell, its levels are less sure, since r²SCAN misplaces such a shell. That near the conduction-band bottom, and at so high a charge, (−1/−2) may not lie in the gap at all, given the error of the correction for the cell's size.", "These numbers aren't settled, and are only for information. With the Fermi level at the valence-band top, the formation energy came out at 2.62 eV at a charge of +1.", "At a charge of −3, where it isn't stable, the last carriers may be the band's own, which only so small a cell holds near the defect. The size correction reaches 1.6 eV in the first supercell, so the energy at a charge of −3 is less sure. The level (−1/−2) lies inside r²SCAN's own conduction band, and would leave the gap if it moved with that edge to HSE06's.", "The chemical potentials rest on energies at 0 K in r²SCAN, by our DFT code, of the elements, the host and any competing phases, each relaxed within its symmetry and searched for lower magnetic states in small cells. Those phases were picked from lists of known and predicted crystals by earlier calculations and learned potentials' estimates, so one may have been missed. Unmeasured cells that seem to be only the host with a little of the guest weren't counted.", "The potentials depend on a compound of which our lists have no measured structure. If it isn't really so stable, the defect would usually cost less."], "on HSE06": ["Our DFT code then relaxed the perfect cell and seven of the defect's structures in HSE06, on the same lattice. The perfect cell's atoms hardly moved. The valence-band top and the gap of 0.91 eV are HSE06's by our DFT code for the crystal's own cell, whose atoms were relaxed likewise, but on a k-mesh and with its symmetry kept. That narrowed the gap by 0.01 eV.", "A charge of +1 isn't counted, since its last carriers may belong to the host, and stay near the defect only in so small a cell. But it may be a real state of the defect.", "At each structure's end our DFT code searched for a lower electronic state, with the net spin free. The atoms were held in that search, so it can miss a state that is lower only once they have moved. For the states that count it found none more than 0.03 eV lower.", "With r²SCAN, VASP also relaxed the states that are stable or nearly so in a larger supercell, of 96 atoms whose images lie 13.5 Å apart, and corrected them likewise. That changed their energies by +0.25 eV at +1, +0.25 eV at 0, +0.33 eV at −1 and +0.14 eV at −2. In that cell they and the perfect crystal were last relaxed with four k-points in place of one, which by itself changed their energies by up to 0.10 eV, except that a state with a trapped or a widely spread carrier kept one, and takes that change from a state without it. HSE06 wasn't run in that cell, and its energies at those charges are given the same changes. A still larger cell might move a level by up to as much again, either way. Any other charge takes the change of the nearest one that was repeated.", "As the Fermi level rises through the gap, the defect's charge seems to go from +1 to 0, then −1, then −2. (+1/0) isn't settled, and came out 0.09 eV above the valence-band top and 0.83 eV below the conduction-band bottom. (0/−1) lies 0.46 eV above the valence-band top and 0.45 eV below the conduction-band bottom. (−1/−2) lies 0.82 eV above the valence-band top and 0.09 eV below the conduction-band bottom.", "Counting from the valence-band top, the study from r²SCAN's energies, in HSE06's gap of 0.92 eV on r²SCAN's structure, has (0/−1) at 0.31 eV; (−1/−2) at 0.88 eV.", "At a charge of −2, with one unpaired electron and 48% of the atoms' spin on two Ge and one Cu, it has 2 Si at 2.26 Å and 2 Ge at 2.36 Å, where Si had 2 Si at 2.36 Å and 2 Ge at 2.39 Å. At a charge of −1, it has 2 Si at 2.27 Å and 2 Ge at 2.39 Å, where Si had 2 Si at 2.36 Å and 2 Ge at 2.39 Å. At a charge of 0, with one unpaired electron and 49% of the atoms' spin on one Cu, one Si and two Ge, it has 2 Si at 2.27 Å and 2 Ge at 2.43 Å, where Si had 2 Si at 2.36 Å and 2 Ge at 2.39 Å. At a charge of +1, it has 2 Si at 2.28 Å and 2 Ge at 2.46 Å, where Si had 2 Si at 2.36 Å and 2 Ge at 2.39 Å.", "The defect's own relaxation in HSE06 gained 0.03 eV at +1, 0.04 eV at 0, 0.03 eV at −1, 0.02 eV at −2 and 0.01 eV at −3.", "At a charge of −1 the defect can capture a hole from the valence-band top, which frees 0.46 eV. The atoms then move, by 2.1 amu^½ Å in mass-weighted distance, and give 0.09 eV to phonons, so the emission peaks at 0.37 eV. By the forces that set off that motion, the phonons' mean energy is 34 meV, and so the Huang–Rhys factor is 2.7. That makes the band 0.13 eV wide at half its height in the cold, and 0.17 eV at 300 K. The two states' parabolas cross 0.38 eV up, which is the classical barrier to capture without light. Any error in HSE06's gap passes into these energies. Stiff modes rule the phonons' mean energy, so the Huang–Rhys factor is a lower bound. This isn't the light of a transition within Cu's own d or f shells, which wasn't calculated. This hybrid's light, as it's calculated here, wasn't checked against measurement. This capture's relaxation rests on one k-point in the first supercell, and has no usable check on more. ", "Where Cu has a partly filled d or f shell, its levels are less sure, since its starting structures and spins come from semilocal functionals, and a hybrid too can misplace such a shell. That near the conduction-band bottom, and at so high a charge, (−1/−2) may not lie in the gap at all, given the error of the correction for the cell's size."], "on DD-RSH-CAM": ["Our DFT code then relaxed the perfect cell and seven of the defect's structures in DD-RSH-CAM, on the same lattice. The perfect cell's atoms hardly moved. The valence-band top and the gap of 0.86 eV are DD-RSH-CAM's by our DFT code for the crystal's own cell, whose atoms were relaxed likewise, but on a k-mesh and with its symmetry kept. That narrowed the gap by 0.03 eV. DD-RSH-CAM's share of exact exchange falls from 100% at short range to 8% at long range, which is the inverse of the crystal's electronic permittivity, and is half way between at 0.4 Å.", "A carrier that is widely spread in r²SCAN isn't shown to be localised in the hybrid. In so small a cell such a hole's exchange with itself and the size correction tend to make its level too deep, and it may really be shallow.", "A charge of +1 isn't counted, since its last carriers may belong to the host, and stay near the defect only in so small a cell. But it may be a real state of the defect.", "At each structure's end our DFT code searched for a lower electronic state, with the net spin free. The atoms were held in that search, so it can miss a state that is lower only once they have moved. For the states that count it found none more than 0.03 eV lower.", "With r²SCAN, VASP also relaxed the states that are stable or nearly so in a larger supercell, of 96 atoms whose images lie 13.5 Å apart, and corrected them likewise. That changed their energies by +0.25 eV at +1, +0.25 eV at 0, +0.33 eV at −1 and +0.14 eV at −2. In that cell they and the perfect crystal were last relaxed with four k-points in place of one, which by itself changed their energies by up to 0.10 eV, except that a state with a trapped or a widely spread carrier kept one, and takes that change from a state without it. DD-RSH-CAM wasn't run in that cell, and its energies at those charges are given the same changes. A still larger cell might move a level by up to as much again, either way. Any other charge takes the change of the nearest one that was repeated.", "As the Fermi level rises through the gap, the defect's charge seems to go from +1 to 0, then −1, then −2. (+1/0) isn't settled, and came out 0.12 eV above the valence-band top and 0.75 eV below the conduction-band bottom. (0/−1) lies 0.48 eV above the valence-band top and 0.39 eV below the conduction-band bottom. (−1/−2) lies 0.84 eV above the valence-band top and 0.02 eV below the conduction-band bottom.", "Counting from the valence-band top, the study from r²SCAN's energies, in HSE06's gap of 0.9 eV, has (0/−1) at 0.31 eV; (−1/−2) at 0.88 eV. That puts (0/−1) 0.61 eV and (−1/−2) 0.04 eV below HSE06's conduction-band bottom.", "At a charge of −2, with one unpaired electron and 48% of the atoms' spin on two Ge and one Cu, it has 2 Si at 2.27 Å and 2 Ge at 2.37 Å, where Si had 2 Si at 2.36 Å and 2 Ge at 2.39 Å. At a charge of −1, it has 2 Si at 2.27 Å and 2 Ge at 2.40 Å, where Si had 2 Si at 2.36 Å and 2 Ge at 2.39 Å. At a charge of 0, with one unpaired electron and 48% of the atoms' spin on one Cu, one Si and two Ge, it has 2 Si at 2.30 Å and 2 Ge at 2.46 Å, where Si had 2 Si at 2.36 Å and 2 Ge at 2.39 Å. At a charge of +1, it has 2 Si at 2.30 Å and 2 Ge at 2.51 Å, where Si had 2 Si at 2.36 Å and 2 Ge at 2.39 Å.", "The defect's own relaxation in DD-RSH-CAM gained 0.05 eV at +1, 0.06 eV at 0, 0.04 eV at −1, 0.04 eV at −2 and 0.03 eV at −3.", "The following capture's numbers are only for information, and aren't settled, since a carrier has a wide orbital, which so small a cell confines. At a charge of −1 the defect can capture a hole from the valence-band top, which frees 0.48 eV. The atoms then move, by 2.1 amu^½ Å in mass-weighted distance, and give 0.10 eV to phonons, so the emission peaks at 0.38 eV. By the forces that set off that motion, the phonons' mean energy is 32 meV, and so the Huang–Rhys factor is 3.1. That makes the band 0.13 eV wide at half its height in the cold, and 0.18 eV at 300 K. The two states' parabolas cross 0.35 eV up, which is the classical barrier to capture without light. Any error in DD-RSH-CAM's gap passes into these energies.", "Where Cu has a partly filled d or f shell, its levels are less sure, since its starting structures and spins come from semilocal functionals, and a hybrid too can misplace such a shell. That near the conduction-band bottom, and at so high a charge, (−1/−2) may not lie in the gap at all, given the error of the correction for the cell's size."]}, "run_times": ["HSE06 single point, with a search for lower states, in our DFT code, 2 runs (48 atoms): 95 to 260 s each on 8 vCPUs (AMD EPYC).", "HSE06 relaxation, with a search for lower states, in our DFT code, 8 runs (48 atoms): 81 to 506 s each on 8 vCPUs (AMD EPYC, Intel Xeon).", "HSE06 band edges of the host in our DFT code, 2 runs (4 atoms): 7 to 11 s each on 16 vCPUs (AMD EPYC, Intel Xeon).", "HSE06 relaxation of the host's own cell in our DFT code (4 atoms): 11 s on 8 vCPUs (Intel Xeon).", "DD-RSH-CAM single point, with a search for lower states, in our DFT code, 2 runs (48 atoms): 224 to 336 s each on 8 vCPUs (AMD EPYC, Intel Xeon).", "DD-RSH-CAM relaxation, with a search for lower states, in our DFT code, 8 runs (48 atoms): 62 to 1,036 s each on 8 vCPUs (AMD EPYC, Intel Xeon).", "DD-RSH-CAM band edges of the host in our DFT code, 2 runs (4 atoms): 9 to 14 s each on 16 vCPUs (AMD EPYC, Intel Xeon).", "DD-RSH-CAM relaxation of the host's own cell in our DFT code (4 atoms): 11 s on 8 vCPUs (AMD EPYC).", "HSE06 single point of a reference in our DFT code, 2 runs (1 to 2 atoms): 9 to 14 s each on 8 vCPUs (AMD EPYC).", "r²SCAN single point, with a search for lower states, in our DFT code, 4 runs (48 atoms): 56 to 122 s each on 8 vCPUs (Intel Xeon).", "r²SCAN single point of a reference in our DFT code, 2 runs (1 to 2 atoms): 3 to 4 s each on 8 vCPUs (AMD EPYC).", "G₀W₀ of the host in our DFT code (4 atoms): 11 s on 16 vCPUs (Intel Xeon).", "G₀W₀ of a doped supercell in our DFT code (48 atoms): 62 s on 16 vCPUs (Intel Xeon)."]}